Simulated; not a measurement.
{"formula": "Rb4ThMo4O16", "space_group": "C2/c", "property": "point defect", "of": {"defect": "Ni on Mo's site", "site_is_one_of": [["Mo", "8f", 0.0509, 0.2453, 0.474], ["Mo", "8f", 0.1637, 0.2176, 0.9182]]}, "method": {"name": "r²SCAN supercell at one k-point, searched from several starting structures in PBEsol, corrected for its size, and set against HSE06's band edges", "program": "VASP 6.6.1, with our DFT code for the band edges and the permittivity, and pydefect 0.10.1 for the correction", "known_error": "Twenty-nine levels of Ti to Cu, nearly all in tetrahedral semiconductors, were 0.2 eV from measured ones on average, but both in gaps of over 3.5 eV were 0.8 too high; formation energies were 0.5 eV off for Schottky and Frenkel pairs, nearly all in halides, and a like calculation of neutral oxygen vacancies was 0.8 eV off."}, "notes": ["Charges from +4 to −5 were calculated, in a supercell of 100 atoms whose images lie 12.8 Å apart. There, at one mean-value k-point, away from Γ, VASP relaxed 54 defect structures with PBEsol, and then, with r²SCAN, the best at each charge that the defect held. A relaxation stops, often at its first step in the second functional, once it is predicted to gain under 4 meV more in the first or 8 meV in the second, and that gain is counted. One that runs out of steps may have up to 50 meV left. The size correction (after Kumagai and Oba) uses a static permittivity of 7.3 to 10.3 by axis.", "Only the nearest neighbours are listed, so longer bonds may be left out.", "The remaining notes are on the crystal's structure and ground state.", "In a wide-gap oxide of Ti, V, Nb, Ta, Mo or W, the gap in r²SCAN is typically 0 to 15% below the measured edge of absorption, by our tests."], "caution": "Some of these results are doubtful; see the notes after them.", "values": {"stable_charges": null, "transition_levels": null, "formation_energy_with_fermi_level_at_valence_band_top_eV": null, "formation_energy_with_fermi_level_in_mid_gap_eV": null}, "structure": {"cell": {"a": 26.921, "b": 6.39, "c": 11.408, "beta": 114.05}, "sites": [["Rb", "8f", 0.1106, 0.2483, 0.2058], ["Rb", "8f", 0.2253, 0.2523, 0.6494], ["Th", "4e", 0, 0.7475, 0.25], ["Mo", "8f", 0.0509, 0.2453, 0.474], ["Mo", "8f", 0.1637, 0.2176, 0.9182], ["O", "8f", 0.0027, 0.0535, 0.381], ["O", "8f", 0.0318, 0.362, 0.5919], ["O", "8f", 0.0554, 0.4408, 0.3678], ["O", "8f", 0.0911, 0.1583, 0.8393], ["O", "8f", 0.114, 0.1328, 0.5546], ["O", "8f", 0.1806, 0.4221, 0.8389], ["O", "8f", 0.1834, 0.2852, 0.0804], ["O", "8f", 0.1976, 0.01, 0.4051]], "relaxed_in": "r²SCAN", "starting_structure": "a measured one from the Crystallography Open Database"}, "ground_state": {"method": "r²SCAN", "program": "our DFT code", "energy_above_hull_meV_per_atom": 0, "magnetic_order": "none"}, "notes_on_the_results": {"notes": ["The band edges are HSE06's, by our DFT code, 5.1 eV apart. Aligned by the mean electrostatic potential, HSE06's valence-band top lies 0.71 eV below r²SCAN's, and its conduction-band bottom 0.37 eV above r²SCAN's, whose gap is 4.06 eV with the supercell's settings. These values leave out spin–orbit coupling, which hardly changes the ground state's gap. Unless it is said below, a deep level stays put while those edges move, so its depth changes by that edge's shift.", "The defect's levels aren't settled, since at a charge of −5 the whole cell rearranged. Started from the same rearrangement, the perfect supercell gains nothing that matters in PBEsol, so the rearrangement is the defect's own, and reaches too far for this cell.", "The study goes on without counting those runs of the defect, so none of the numbers below is settled. That leaves no calculated state at a charge of −5, though one there may be stable. It may lie far lower, so any formation energy below may be far too high, and any charge beyond those that were calculated is a guess. As the Fermi level rises through the gap, the defect's charge goes from +3 to +1, then 0, then −1, then −2, then −3, then −4. (+3/+1) lies 0.42 eV above the valence-band top and 4.72 eV below the conduction-band bottom. It takes more than one electron at once (negative U), and there the charge +2 lies 0.38 eV higher. (+1/0) lies 1.78 eV above the valence-band top and 3.37 eV below the conduction-band bottom. (0/−1) lies 2.47 eV above the valence-band top and 2.68 eV below the conduction-band bottom. (−1/−2) lies 2.66 eV above the valence-band top and 2.49 eV below the conduction-band bottom. (−2/−3) lies 3.38 eV above the valence-band top and 1.77 eV below the conduction-band bottom. (−3/−4) lies 4.59 eV above the valence-band top and 0.55 eV below the conduction-band bottom.", "At a charge of −4, with two unpaired electrons and 84% of the atoms' spin on one Ni, it has 4 O at 1.90 to 2.01 Å, where Mo had 4 O at 1.73 to 1.79 Å, and lies 0.7 Å off the site, and 3 O atoms have moved 1.5 to 2.0 Å off their sites. At a charge of −3, with three unpaired electrons and 66% of the atoms' spin on one Ni, it has 4 O at 1.81 to 1.97 Å, where Mo had 4 O at 1.73 to 1.79 Å, and lies 0.7 Å off the site, and 4 O atoms have moved 1.5 to 1.9 Å off their sites. At a charge of −2, with four unpaired electrons and 75% of the atoms' spin on one Ni and one O, it has 4 O at 1.72 to 1.87 Å, where Mo had 4 O at 1.73 to 1.79 Å. At a charge of −1, with five unpaired electrons and 65% of the atoms' spin on one Ni and one O, it has 4 O at 1.72 to 1.79 Å, where Mo had 4 O at 1.73 to 1.79 Å. At a charge of 0, with four unpaired electrons and 51% of the atoms' spin on one Ni, it has 4 O at 1.71 to 1.93 Å, where Mo had 4 O at 1.73 to 1.79 Å, and lies 0.4 Å off the site, and one O atom has moved 1.1 Å off its site, and two O have formed a bond of 1.44 Å.", "Formation energy, not settled: 4.74 eV with the Fermi level in mid-gap (2.22 eV at the valence-band top and −2.64 eV at the conduction-band bottom), under the conditions of growth that favour the defect most, with chemical potentials, counted from the elements at 0 K, of −1.23 eV for Ni and −5.53 eV for Mo, in equilibrium with O₂ gas at 1000 K and 1 bar, solid Rb₈ThMo₆O₂₄ from the Materials Project, solid NiO from the Materials Project and solid ThO₂ from the Materials Project. Where the energy is below zero, the defect would form until it had moved the Fermi level.", "At a charge of −2 the defect can capture a hole from the valence-band top, which frees 2.66 eV. Its luminescence isn't settled, since its levels aren't, so these numbers are only for information. The atoms then move, by 2.8 amu^½ Å in mass-weighted distance, and give 0.83 eV to phonons, so the emission peaks at 1.83 eV. Of that relaxation, 0.32 eV is the correction for the cell's size, mostly for the ions' polarisation beyond it. The motion and its forces are only those within the cell. By the forces that set off that motion, the phonons' mean energy is 66 meV, and so the Huang–Rhys factor is 13. That makes the band 0.55 eV wide at half its height in the cold, and 0.59 eV at 300 K. The two states' parabolas cross 1.0 eV up, which is the classical barrier to capture without light. Any error in HSE06's gap passes into these energies.", "At a charge of −2 and −5 at least one starting structure didn't settle, or rearranged the whole cell, and is left out. It didn't settle on every site, so a lower one may have been missed. Where Ni has a partly filled d or f shell, its levels are less sure, since r²SCAN misplaces such a shell.", "These further numbers aren't settled. A state at a charge of −5 isn't counted, since the whole cell rearranged. If it is counted, then by r²SCAN's own states, at +4, +3, +2, +1, 0, −1, −2, −3, −4 and −5, the uncounted state at a charge of −5 misses being stable by 0.87 eV."]}, "run_times": {"this_property": ["Our DFT code, r²SCAN single point (50 atoms, 15 k-points): 12 s on 16 vCPUs (AMD EPYC).", "Our DFT code, HSE06 single point with band energies (50 atoms, 9 k-points, bands at 4 k-points): 6.1 min on 32 vCPUs (AMD EPYC).", "Our DFT code, r²SCAN single point with band energies (50 atoms, 36 k-points, bands at 4 k-points): 22 s on 16 vCPUs (AMD EPYC).", "Our DFT code, r²SCAN DFPT Γ-point phonons, permittivity and Born charges with their ground state (50 atoms, 15 k-points, further k-points of its own for the field's response): 4.4 min on 16 vCPUs (AMD EPYC).", "pydefect, finite-size charge corrections, 64 runs: 2 to 4 s each on 4 vCPUs, summing to 3.0 min.", "Its runs, timed or not, include those on the perfect crystal, and any on an element, but not those behind its hull of competing phases."]}}